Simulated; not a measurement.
{"formula": "Ba2MnGaS5", "space_group": "Cmc2_1", "property": "electric field gradients and quadrupole couplings", "method": {"name": "r²SCAN+rVV10", "program": "dft", "known_error": "In our tests on 74 crystals, none a known magnet or with a U, 83 quadrupole couplings lay typically 10% from the measured ones, but small ones can be far off, and in four salts with nearly degenerate d orbitals Fe's Mössbauer splittings were mostly 1.6 to 3 times too large."}, "notes": ["The gradients are for atoms at rest. Vzz is the tensor's principal value of largest size. A coupling is the size of eQVzz/h, for the isotope's tabulated quadrupole moment Q (Stone, IAEA, INDC(NDS)-0833, 2021). A site's number counts its element's sites in the structure's order.", "The gradients are those of the magnetic state, whose order, uneven filling of the orbitals or slight distortion can give a site a gradient or an asymmetry that the structure's symmetry forbids. Where it makes a site's atoms differ, the largest is given. An NQR line leaves out the hyperfine field of that order, which would split it.", "The remaining notes are on the crystal's structure and ground state.", "r²SCAN+rVV10 can choose the wrong magnetic order, or give one to a crystal that really has none."], "caution": "Some of these results are doubtful; see the notes after them.", "values": {"sites": {"Ba1": {"Vzz_1e21_V_per_m2": -10.6, "asymmetry": 0.25, "isotope": "137Ba", "quadrupole_coupling_size_MHz": 60.6, "highest_NQR_line_MHz": 30.6}, "Ba2": {"Vzz_1e21_V_per_m2": 2.03, "asymmetry": 0.79, "isotope": "137Ba", "quadrupole_coupling_size_MHz": 11.6, "highest_NQR_line_MHz": 6.38}, "Mn": {"Vzz_1e21_V_per_m2": 2.71, "asymmetry": 0.77, "isotope": "55Mn", "quadrupole_coupling_size_MHz": 21.6, "highest_NQR_line_MHz": 5.93}, "Ga": {"Vzz_1e21_V_per_m2": -5.07, "asymmetry": 0.17, "Vzz_axis": "at 19° to its shortest bond (to S)", "isotope": "69Ga", "quadrupole_coupling_size_MHz": 21.0, "highest_NQR_line_MHz": 10.5}, "S1": {"Vzz_1e21_V_per_m2": 7.58, "asymmetry": 0.53, "isotope": "33S", "quadrupole_coupling_size_MHz": 12.7, "highest_NQR_line_MHz": 6.66}, "S2": {"Vzz_1e21_V_per_m2": -7.17, "asymmetry": 0.92, "isotope": "33S", "quadrupole_coupling_size_MHz": 12.0, "highest_NQR_line_MHz": 6.81}, "S3": {"Vzz_1e21_V_per_m2": 4.72, "asymmetry": 0.69, "isotope": "33S", "quadrupole_coupling_size_MHz": 7.91, "highest_NQR_line_MHz": 4.26}, "S4": {"Vzz_1e21_V_per_m2": 10.8, "asymmetry": 0.28, "isotope": "33S", "quadrupole_coupling_size_MHz": 18.2, "highest_NQR_line_MHz": 9.21}, "S5": {"Vzz_1e21_V_per_m2": 10.8, "asymmetry": 0.16, "isotope": "33S", "quadrupole_coupling_size_MHz": 18.2, "highest_NQR_line_MHz": 9.14}}}, "structure": {"cell": {"a": 3.966, "b": 17.611, "c": 12.545}, "sites": [["Ba", "4a", 0, 0.1197, 0], ["Ba", "4a", 0, 0.138, 0.3769], ["Mn", "4a", 0, 0.2092, 0.663], ["Ga", "4a", 0, 0.4319, 0.2528], ["S", "4a", 0, 0.0663, 0.6488], ["S", "4a", 0, 0.2913, 0.0445], ["S", "4a", 0, 0.3105, 0.313], ["S", "4a", 0, 0.3389, 0.6836], ["S", "4a", 0, 0.497, 0.8986]], "relaxed_in": "r²SCAN+rVV10", "starting_structure": "a calculated one from the Alexandria database"}, "ground_state": {"method": "r²SCAN+rVV10", "program": "dft", "energy_above_hull_meV_per_atom": 78, "magnetic_order": "antiferromagnetic"}, "notes_on_the_results": {"notes": ["By Löwdin's projections, Ga's p orbital along the axis of Vzz holds 0.60 electrons, and the two across it 0.56 each on average. These counts move charge from anions to cations, so they compare only between sites with like neighbours, and to about 0.03 electron. In our tests an imbalance of under 0.2 electron followed the gradient poorly.", "Where the asymmetry is near 1, Vzz's sign and axis say little.", "The remaining notes are on the crystal's structure and ground state.", "Calculated moments can open a gap as narrow as this crystal's in one that is really a metal, as r²SCAN's do in TaSe₂, though a real gap may also be wider."]}, "run_times": {"this_property": ["r²SCAN+rVV10 single point with electric field gradients (18 atoms, 120 k-points, spin-polarised): 68 s on 16 vCPUs (AMD EPYC).", "r²SCAN+rVV10 single point (18 atoms, 120 k-points, spin-polarised): 91 s on 16 vCPUs (AMD EPYC).", "Together these used 42 vCPU-minutes."]}}